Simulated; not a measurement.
{"formula": "BaSrPd2In2", "space_group": "P-3m1", "property": "Bader charges", "method": {"name": "r²SCAN, with Bader's analysis of the density", "program": "our DFT code", "known_error": "In our tests on over 100 crystals, our DFT code's and VASP's mean charges of an element differed by 0.01 e in the median, and by about 0.3 e at most, in perchlorates, where our DFT code's match a calculation with all the electrons."}, "notes": ["A Bader charge is not an oxidation state: in a salt it's usually smaller, and in an alloy it also counts how the atoms share the space.", "Our own script averages the atoms' charges, and gives any maximum of the density on a bond between two like atoms of a non-metal or metalloid to those atoms.", "Electrons between the atoms, as in an electride, count as an atom's unless the density has a maximum there."], "values": {"mean_charges_e": {"Ba": 1.25, "Sr": 1.36, "Pd": -1.16, "In": -0.15}, "mean_basin_volumes_Å3": {"Ba": 29.6, "Sr": 19.8, "Pd": 31.6, "In": 29.4}}, "structure": {"cell": {"a": 4.706, "c": 8.934}, "sites": [["Ba", "1a", 0, 0, 0], ["Sr", "1b", 0, 0, 0.5], ["Pd", "2d", "1/3", "2/3", 0.2724], ["In", "2d", "1/3", "2/3", 0.7312]], "relaxed_in": "r²SCAN", "starting_structure": "a calculated one from the Alexandria database"}, "ground_state": {"method": "r²SCAN", "program": "our DFT code", "energy_above_hull_meV_per_atom": 82, "magnetic_order": "none"}, "run_times": {"this_property": ["Our DFT code, r²SCAN single point with Bader charges (6 atoms, 576 k-points): 15 s on 4 vCPUs (AMD EPYC)."]}}